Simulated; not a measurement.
{"formula": "Ag2WO4", "space_group": "Pnnm", "property": "the gap, split-off energies, and Rashba and valley splittings of an insulator", "method": {"name": "a study of the band edges with spin–orbit coupling, starting from the crystal as relaxed in r²SCAN", "program": "dft", "settings": {"functional": "r2SCAN"}, "run_in": "r²SCAN with spin–orbit coupling", "as_run": ["The DFT code calculated the crystal again in r²SCAN with spin–orbit coupling, self-consistently and with no atom moved."], "in_general": "The DFT code finds the band edges self-consistently with spin–orbit coupling, on the ground state's structure. A Rashba or other linear coefficient is half the slope at which the spins' branches part, from where time reversal joins them. In r²SCAN, split-off energies lie typically 5% under the measurements in Carrier and Wei (arXiv:cond-mat/0403409). One giant Rashba splitting matches Sakano's photoemission (arXiv:1205.3005). The gaps are too narrow. The DFT code gives the levels and spins. Our own scripts take their differences and slopes, and take the crystal field out of a split-off energy by Hopfield's model."}, "notes": ["The DFT code calculated the crystal again in r²SCAN with spin–orbit coupling, self-consistently and with no atom moved.", "The crystal has an inversion, which with time reversal keeps every level twofold, so no band's spins are split."], "structure": {"cell": {"a": 6.169, "b": 10.136, "c": 12.125}, "sites": [["Ag", "2a", 0, 0, 0], ["Ag", "2c", 0, 0.5, 0], ["Ag", "4e", 0, 0, 0.2818], ["Ag", "8h", 0.0117, 0.2456, 0.1491], ["W", "4f", 0, 0.5, 0.3558], ["W", "4g", 0.4858, 0.7262, 0], ["O", "4g", 0.2961, 0.3896, 0], ["O", "4g", 0.3391, 0.916, 0], ["O", "8h", 0.1655, 0.6535, 0.3896], ["O", "8h", 0.1823, 0.1748, 0.3867], ["O", "8h", 0.1857, 0.4228, 0.2637]], "relaxed_in": "r²SCAN", "starting_structure": "a calculated one from the Materials Project"}, "values": {"band_gap_with_spin–orbit_coupling_in_r²SCAN_in_eV": 1.81, "split-off_energy_of_the_valence_edge_in_r²SCAN_in_eV": null, "spin_splitting_at_the_valence_edge_in_r²SCAN_in_meV": 0, "linear_coefficient_of_the_valence_edge's_spin_splitting_in_r²SCAN_in_eV_Å": 0, "share_of_Rashba's_pattern_in_the_valence_edge's_spins_in_r²SCAN_in_%": 0, "share_of_the_valence_edge's_spins_on_one_axis_in_r²SCAN_in_%": null, "overall_share_of_the_valence_edge's_spins_on_one_axis_in_r²SCAN_in_%": null, "split-off_energy_of_the_conduction_edge_in_r²SCAN_in_eV": null, "spin_splitting_at_the_conduction_edge_in_r²SCAN_in_meV": 0, "linear_coefficient_of_the_conduction_edge's_spin_splitting_in_r²SCAN_in_eV_Å": 0, "share_of_Rashba's_pattern_in_the_conduction_edge's_spins_in_r²SCAN_in_%": 0, "share_of_the_conduction_edge's_spins_on_one_axis_in_r²SCAN_in_%": null, "overall_share_of_the_conduction_edge's_spins_on_one_axis_in_r²SCAN_in_%": null, "valley_splitting_of_the_valence_edge_in_r²SCAN_in_meV": 0}, "notes_on_the_results": {"notes": ["Band gap with the coupling: 1.81 eV, indirect, from a point near k = (0, 0.25, 0) to the zone-boundary point k = (0, 0.5, 0.5), against 1.87 eV without it. At the conduction edge's k-point the direct gap is only 6.3 meV wider. Here k is in the reciprocal axes of the conventional cell.", "Without the coupling, neither edge is a threefold level that lies clear of the other bands, so no split-off energy is given."]}, "run_times": {"this_calculation": ["r²SCAN+SOC single point with band energies (56 atoms, 12 k-points, with a search for the band edges over many further k-points): 2.8 min on 16 vCPUs (AMD EPYC)."]}}